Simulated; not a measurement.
{"formula": "Sr4Rh2TiO9", "space_group": "P321", "property": "refractive index and optical absorption", "method": {"name": "r²SCAN by independent particles, moved to HSE06's gap, without excitons, local fields, phonons or spin–orbit coupling", "program": "dft", "known_error": "In our tests on 54 crystals with direct gaps over 1.2 eV, it missed the refractive index measured below the gap by 3% on average, while Abbe numbers were about a quarter too high, and absorption near the edge was often only half the measured."}, "notes": ["If this gap lies between the filled and the empty d levels of Rh, excitations within that shell can absorb light far below it.", "The onsets share the error of HSE06's gap. In our tests on 13 compounds of Ru, Rh or Os without moments, to which it gave under 2.3 eV, HSE06's gap was always wider than the measured one, by 0.35 eV on average.", "Coordinates of k are in the reciprocal axes of the conventional cell.", "The remaining notes are on the crystal's structure and ground state.", "In our tests on compounds of Rh, Ir, Pd, Pt or Au with oxygen or a halogen, the gap in r²SCAN was typically 30 to 50% narrower than HSE06's, which may itself be too wide."], "values": {"refractive_index_at_long_wavelengths": 2.14, "electronic_permittivity": 4.59, "refractive_index_at_589_nm": 2.21, "refractive_index_at_589_nm_by_polarisation": {"across c": 2.1, "along c": 2.43}, "birefringence_at_long_wavelengths": 0.276, "birefringence_at_589_nm": 0.33, "abbe_number": 22, "onset_of_direct_absorption_at_1_per_μm_eV": 3.83, "onset_above_band_gap_eV": 0.0, "onset_of_direct_absorption_at_10_per_μm_eV": 3.86, "direct_absorption_at_589_nm_per_μm": 0, "efficiency_of_an_ideal_solar_cell_0.5_μm_thick_by_direct_absorption_percent": 0.2}, "structure": {"cell": {"a": 9.613, "c": 8.057}, "sites": [["Sr", "3e", 0.3699, 0, 0], ["Sr", "3f", 0.323, 0, 0.5], ["Sr", "6g", 0.0337, 0.7011, 0.7548], ["Rh", "2c", 0, 0, 0.33], ["Rh", "2d", "1/3", "2/3", 0.5603], ["Rh", "2d", "1/3", "2/3", 0.9007], ["Ti", "1a", 0, 0, 0], ["Ti", "2d", "1/3", "2/3", 0.2351], ["O", "3f", 0.8406, 0, 0.5], ["O", "6g", 0.0054, 0.1601, 0.1631], ["O", "6g", 0.1595, 0.5145, 0.7318], ["O", "6g", 0.1829, 0.6831, 0.0654], ["O", "6g", 0.1959, 0.6975, 0.3931]], "relaxed_in": "r²SCAN", "starting_structure": "a guess, made by putting other elements into another crystal's structure, and relaxing or resizing it with learned potentials"}, "ground_state": {"method": "r²SCAN", "program": "dft", "energy_above_hull_meV_per_atom": 0, "magnetic_order": "none"}, "notes_on_the_results": {"notes": ["Every transition is moved up by 1.37 eV, which makes the least direct gap 3.83 eV, as in HSE06. That is also its band gap, to within 0.02 eV.", "The transition across r²SCAN's least direct gap, at a point near k = (0.13, 0.07, 0), is weak: its Kane energy 2|p|²/m is 0.46 eV, as a mean over polarisations (0.00 across c and 1.4 along c). That is summed over the 3 transitions within about 0.03 eV of the lowest. The first transition at that point whose mean Kane energy is 1 eV or more lies 2.31 eV higher. But absorption is strong just above that gap, so the transition across the least direct gap doesn't describe the edge.", "The polarisations' onsets lie close together: their spread, from where one reaches 1 per μm to where all do, is 0.05 eV.", "Up to 11 eV, the mean ε₂, smoothed by 0.1 eV, has peaks of 2.7 at 4.1 eV, 1.5 at 5.0 eV, 9.2 at 6.6 eV and 5.4 at 8.4 eV."]}, "run_times": {"this_property": ["HSE06 single point with band energies (48 atoms, 18 k-points, bands at 4 k-points): 1.7 min on 32 vCPUs (AMD EPYC).", "r²SCAN single point with independent-particle optics (48 atoms, 36 k-points, 455 bands, k·p interpolation between the k-points): 2.2 min on 16 vCPUs (AMD EPYC).", "r²SCAN single point with independent-particle optics (48 atoms, 36 k-points, 1 k-point for the optics, 172 empty bands): 69 s on 16 vCPUs (AMD EPYC).", "Together these used 1.8 vCPU-hours."]}}